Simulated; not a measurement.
{"material": "amorphous SiO₂/largely crystalline HfO₂ with an oxide layer of Be, at 3.6×10¹⁴ cations/cm²", "family": "thinner and thicker dipole layers between amorphous silica and largely crystalline hafnia", "design": {"dopant": "Be", "codopant": null, "share": 50, "cations": 4}, "added_cations_1e14_per_cm2": {"Be": 3.63}, "method": "Learned potentials made this structure. NEP89 quenched the two films, and PET-MAD relaxed them, and then, with every mass set to 25 u, melted the middle of the stack at 5000 K, held it at 3200 K for 4.5 ps, cooled it to 1400 K in 9 ps and then to 100 K, and relaxed it. r²SCAN at 500 eV (PAW, Γ point, dipole correction) then relaxed it for up to 12 steps, towards 0.12 eV/Å. Atoms tagged 0 stayed where the potentials put them, and those tagged 2 moved as one body. The undoped stacks' and crystalline oxides' values were calculated beforehand in the DFT code, with the same PAW files. A threshold shift is the vacuum step of a blank, which is the same stack with a layer of HfO₂, less this stack's. The blank's layer has as many cations as this one. What HSE06 adds to the blank is taken from a blank with eight. No cell was tested for whether bonds still join the silica to the hafnia.", "check_against_measurements": "At this dose the method failed its check. With La, Al and Y, mean shifts from the blank were 0.165 V off, where predicting no shift gives 0.166, though the three came out in the measured order. From the stack with no layer, which wasn't the check's zero, they were 0.05 V off. The measured values were interpolated or scaled from other doses, and the other elements and quantities are unchecked at this one. No measured shift was compared for Be.", "limits": "There is no silicon channel, gate metal or fixed charge, and the layer was put at the interface by hand. The potentials have no explicit long-range electrostatics. PET-MAD's energies favour large dipoles more than r²SCAN's do, so it probably exaggerates differences between layers. The slab's free faces can set its gap. The melt's height is fixed by an assumed volume for each oxide, which the added thickness mostly repeats.", "note": "This is one small glass. Its step scatters from glass to glass by 0.6 to 1.2 V, depending on the layer, so only the mean of many is a prediction. A state's shares are as the DFT code divides it among the atoms, and another division would give other shares.", "zero_of_the_shifts": "The blank only adds HfO₂ to HfO₂, which should shift nothing, yet its vacuum step lies 0.21 ± 0.05 V from that of the stack with no layer, for an unknown cause. So the zero of these shifts is unsure by about that much, and those from the blank were mostly more negative than the measured ones.", "threshold_shift_of_all_cells_V": {"mean": 0.007, "standard_error": 0.064, "cells": 128, "mean_from_the_stack_with_no_layer": 0.22}, "r2SCAN": {"vacuum_step_hafnia_less_silica_eV": -1.163, "slab_gap_eV": 4.299, "highest_filled_state_shares": {"O": 0.95, "Si": 0.0, "Hf": 0.05, "Be": 0.0}, "lowest_empty_state_shares": {"O": 0.4, "Si": 0.0, "Hf": 0.6, "Be": 0.0}, "threshold_shift_V": -0.68, "largest_force_left_eV_per_angstrom": 0.266, "dopants": {"Be": {"effective_coordination_number": 2.91, "oxygen_bond_angstrom": 1.569, "share_of_its_oxygens_on_Si": 0.18, "share_of_its_oxygens_on_Hf": 0.82}}, "Si_O_Si_bridges": 45, "oxygens_on_one_Si": 6, "O_O_bonds": 0}, "structure_from_the_learned_potentials": {"cell_angstrom": [10.5, 10.5, 27.0], "elements": "O Si O Si O O O Si Si Si Si O O O O O O O Si O O O O O O O O Si Si O O O Si Si Si Si O O O O O Si O Si Si O O Si O O O Si Si Si O O Si O O O O O O O O O O Si Si O O Si O O O Hf Hf O O O O Hf Hf O O Hf O O O Hf Hf O Hf O O O O O O Hf Hf Hf O Hf Hf O O O O O O O O O Hf Hf Hf O O O O Hf Hf O O O Hf O O Hf O Hf Hf O Hf O O O O Hf O O O O O O Be O O Be Be Be", "tags": "00011100100010000111001100100010110000110000111000011111110011111011111012211122112222122111112111222211121111111112222122222211112121212212222211111111", "positions_angstrom": [[5.39, 8.342, 5.723], [2.246, 3.444, 5.807], [2.34, 6.485, 7.791], [2.124, 8.83, 11.493], [9.044, 5.196, 10.588], [7.666, 7.859, 14.837], [1.194, 2.421, 5.09], [0.856, 8.887, 6.306], [7.792, 4.412, 9.924], [4.861, 2.137, 6.422], [2.404, 6.354, 6.162], [0.125, 1.775, 7.415], [9.664, 9.298, 10.4], [1.341, 10.381, 5.868], [5.27, 7.155, 8.039], [6.27, 3.005, 6.434], [5.158, 4.375, 8.282], [3.223, 4.073, 9.75], [2.13, 3.405, 10.731], [4.698, 6.306, 11.895], [3.773, 2.955, 5.515], [7.704, 4.504, 8.318], [8.617, 7.922, 12.391], [5.414, 3.891, 12.672], [3.962, 6.274, 5.794], [1.108, 8.76, 7.903], [2.365, 8.251, 9.997], [6.443, 4.4, 7.286], [5.823, 9.786, 6.337], [7.312, 9.922, 5.748], [7.591, 0.288, 10.267], [1.628, 7.661, 5.567], [5.941, 5.302, 12.087], [8.139, 1.579, 11.115], [0.986, 2.712, 8.395], [5.941, 8.342, 8.894], [6.418, 5.698, 6.294], [5.719, 9.681, 7.966], [1.986, 10.442, 11.79], [0.774, 8.146, 12.074], [4.353, 1.982, 7.973], [0.433, 1.247, 5.911], [5.031, 0.62, 5.864], [8.786, 10.09, 6.301], [9.829, 8.879, 11.98], [5.192, 8.433, 10.316], [3.459, 8.485, 12.329], [1.553, 7.498, 8.805], [9.752, 8.802, 6.038], [9.444, 0.815, 5.449], [1.853, 4.984, 5.472], [4.693, 2.637, 11.967], [0.062, 5.114, 10.1], [4.86, 7.913, 11.801], [9.934, 10.117, 13.094], [2.984, 2.876, 12.026], [7.349, 7.543, 13.318], [5.061, 2.47, 10.407], [0.121, 3.906, 9.042], [8.699, 10.322, 7.916], [7.543, 8.319, 9.178], [6.517, 5.124, 10.601], [7.016, 5.961, 13.094], [0.438, 6.562, 9.509], [1.641, 2.137, 9.79], [2.088, 3.343, 7.406], [1.088, 4.534, 11.243], [8.413, 9.696, 9.405], [4.425, 3.192, 9.075], [7.769, 2.858, 10.222], [6.029, 8.378, 12.826], [5.295, 6.881, 6.437], [3.847, 0.887, 17.481], [7.856, 0.436, 21.906], [7.528, 9.186, 20.093], [4.789, 5.464, 17.681], [7.494, 1.577, 14.508], [8.675, 6.036, 17.092], [10.296, 0.441, 21.855], [4.999, 9.193, 19.897], [2.667, 8.911, 17.469], [10.433, 3.032, 15.244], [1.165, 3.936, 20.382], [2.605, 3.935, 21.908], [5.046, 7.441, 21.855], [9.001, 5.686, 21.482], [0.699, 7.295, 18.125], [7.856, 3.936, 21.91], [2.278, 2.186, 20.094], [5.476, 2.143, 17.732], [7.466, 7.596, 16.759], [3.946, 3.512, 17.619], [7.66, 4.267, 16.414], [8.854, 8.897, 17.284], [2.606, 0.435, 21.908], [8.483, 3.579, 14.667], [9.498, 3.595, 17.034], [9.358, 1.088, 15.17], [7.528, 2.188, 20.095], [3.75, 5.686, 21.483], [3.751, 9.185, 21.482], [6.415, 3.938, 20.383], [3.426, 10.252, 14.515], [0.077, 5.375, 17.626], [0.26, 9.213, 17.674], [2.278, 9.186, 20.093], [1.635, 2.199, 15.896], [5.915, 7.576, 18.165], [6.456, 3.956, 18.23], [1.296, 3.925, 18.321], [0.829, 4.95, 15.757], [6.486, 2.589, 16.034], [6.183, 0.311, 18.254], [2.191, 7.014, 14.656], [2.236, 2.181, 17.715], [1.164, 0.436, 20.382], [9.002, 2.187, 21.483], [10.296, 3.942, 21.852], [10.25, 2.193, 19.898], [4.799, 8.792, 15.954], [7.856, 7.436, 21.907], [1.166, 7.436, 20.38], [9.001, 9.186, 21.482], [2.605, 7.435, 21.906], [10.25, 9.196, 19.896], [10.249, 5.695, 19.896], [4.588, 9.446, 17.849], [6.326, 0.12, 14.893], [4.615, 1.373, 12.916], [2.638, 8.64, 15.502], [2.278, 5.685, 20.093], [2.63, 1.062, 13.261], [6.415, 7.436, 20.382], [1.082, 0.521, 18.265], [6.415, 0.436, 20.381], [6.209, 5.72, 16.267], [7.528, 5.686, 20.096], [10.297, 7.441, 21.853], [3.209, 6.012, 16.766], [3.751, 2.185, 21.484], [5.0, 2.192, 19.899], [5.046, 3.94, 21.855], [5.046, 0.438, 21.854], [4.999, 5.695, 19.898], [0.684, 9.513, 15.614], [7.397, 1.656, 12.547], [5.018, 9.936, 14.898], [0.782, 1.916, 13.481], [9.721, 1.571, 11.297], [10.156, 10.304, 14.723], [2.154, 5.857, 15.618], [10.38, 1.076, 12.518]]}, "structure_after_r2SCAN": {"cell_angstrom": [10.5, 10.5, 27.0], "elements": "O Si O Si O O O Si Si Si Si O O O O O O O Si O O O O O O O O Si Si O O O Si Si Si Si O O O O O Si O Si Si O O Si O O O Si Si Si O O Si O O O O O O O O O O Si Si O O Si O O O Hf Hf O O O O Hf Hf O O Hf O O O Hf Hf O Hf O O O O O O Hf Hf Hf O Hf Hf O O O O O O O O O Hf Hf Hf O O O O Hf Hf O O O Hf O O Hf O Hf Hf O Hf O O O O Hf O O O O O O Be O O Be Be Be", "tags": "00011100100010000111001100100010110000110000111000011111110011111011111012211122112222122111112111222211121111111112222122222211112121212212222211111111", "positions_angstrom": [[5.39, 8.342, 5.723], [2.246, 3.444, 5.807], [2.34, 6.485, 7.791], [2.08, 8.73, 11.519], [9.058, 5.15, 10.589], [7.807, 7.513, 14.753], [1.194, 2.421, 5.09], [0.856, 8.887, 6.306], [7.866, 4.28, 9.909], [4.861, 2.137, 6.422], [2.404, 6.354, 6.162], [0.125, 1.775, 7.415], [9.686, 9.098, 10.317], [1.341, 10.381, 5.868], [5.27, 7.155, 8.039], [6.27, 3.005, 6.434], [5.158, 4.375, 8.282], [3.261, 4.012, 9.812], [2.146, 3.318, 10.762], [4.706, 6.167, 11.742], [3.773, 2.955, 5.515], [7.704, 4.504, 8.318], [8.536, 7.709, 12.234], [5.31, 3.776, 12.684], [3.962, 6.274, 5.794], [1.108, 8.76, 7.903], [2.359, 8.272, 9.989], [6.443, 4.4, 7.286], [5.823, 9.786, 6.337], [7.312, 9.922, 5.748], [7.617, 0.147, 10.259], [1.628, 7.661, 5.567], [5.898, 5.12, 12.03], [8.284, 1.422, 11.054], [0.986, 2.712, 8.395], [5.941, 8.342, 8.894], [6.418, 5.698, 6.294], [5.719, 9.681, 7.966], [1.866, 10.303, 11.971], [0.756, 7.934, 12.019], [4.353, 1.982, 7.973], [0.433, 1.247, 5.911], [5.031, 0.62, 5.864], [8.786, 10.09, 6.301], [9.79, 8.637, 11.888], [5.221, 8.414, 10.335], [3.421, 8.295, 12.311], [1.553, 7.498, 8.805], [9.752, 8.802, 6.038], [9.444, 0.815, 5.449], [1.853, 4.984, 5.472], [4.655, 2.493, 11.975], [0.09, 5.088, 10.126], [4.843, 7.769, 11.76], [9.896, 9.839, 13.021], [2.958, 2.694, 12.037], [7.347, 7.309, 13.252], [5.074, 2.369, 10.415], [0.121, 3.906, 9.042], [8.699, 10.322, 7.916], [7.546, 8.246, 9.099], [6.526, 4.839, 10.592], [6.992, 5.746, 13.025], [0.472, 6.532, 9.525], [1.645, 2.104, 9.766], [2.088, 3.343, 7.406], [1.115, 4.472, 11.251], [8.44, 9.597, 9.363], [4.463, 3.165, 9.1], [7.995, 2.715, 10.133], [5.978, 8.151, 12.871], [5.295, 6.881, 6.437], [4.053, 0.189, 17.322], [8.073, -0.292, 21.715], [7.745, 8.458, 19.902], [5.004, 4.765, 17.516], [7.721, 1.055, 14.354], [8.92, 5.436, 16.908], [10.514, -0.287, 21.664], [5.216, 8.465, 19.706], [2.812, 8.246, 17.186], [10.595, 2.518, 15.087], [1.382, 3.208, 20.191], [2.822, 3.207, 21.717], [5.263, 6.713, 21.664], [9.219, 4.959, 21.291], [0.934, 6.622, 17.976], [8.073, 3.208, 21.72], [2.496, 1.458, 19.903], [5.708, 1.422, 17.541], [7.686, 6.977, 16.622], [4.177, 2.784, 17.448], [7.874, 3.666, 16.324], [9.09, 8.239, 17.155], [2.823, -0.292, 21.717], [8.727, 3.089, 14.56], [9.688, 2.996, 16.96], [9.559, 0.603, 15.176], [7.745, 1.46, 19.904], [3.967, 4.958, 21.292], [3.968, 8.457, 21.291], [6.632, 3.21, 20.192], [3.618, 9.864, 14.38], [0.29, 4.72, 17.498], [0.502, 8.541, 17.488], [2.495, 8.458, 19.902], [2.056, 1.58, 15.543], [6.106, 6.9, 17.978], [6.664, 3.255, 18.068], [1.514, 3.196, 18.118], [1.057, 4.353, 15.618], [6.721, 1.988, 15.874], [6.375, -0.423, 18.051], [2.454, 6.43, 14.542], [2.473, 1.503, 17.487], [1.382, -0.291, 20.192], [9.219, 1.459, 21.292], [10.514, 3.214, 21.661], [10.468, 1.466, 19.707], [4.967, 8.26, 15.721], [8.074, 6.708, 21.716], [1.383, 6.709, 20.189], [9.218, 8.458, 21.291], [2.823, 6.707, 21.715], [10.467, 8.468, 19.705], [10.466, 4.967, 19.706], [4.751, 8.738, 17.652], [6.499, -0.363, 14.644], [4.636, 1.269, 12.99], [2.799, 8.161, 15.214], [2.495, 4.957, 19.902], [2.731, 0.937, 13.556], [6.632, 6.709, 20.191], [1.313, -0.144, 18.054], [6.632, -0.292, 20.19], [6.432, 5.091, 16.123], [7.746, 4.958, 19.905], [10.514, 6.714, 21.662], [3.416, 5.285, 16.656], [3.968, 1.458, 21.293], [5.218, 1.464, 19.708], [5.263, 3.213, 21.664], [5.264, -0.29, 21.663], [5.216, 4.967, 19.707], [0.834, 8.973, 15.396], [7.498, 1.531, 12.459], [5.19, 9.434, 14.68], [0.789, 1.696, 13.347], [9.857, 1.246, 11.185], [10.268, 9.835, 14.617], [2.374, 5.277, 15.508], [10.706, 0.682, 12.286]]}, "run_times": ["melt and quench of 2 cells with the learned potential PET-MAD, 64 runs (152 atoms): 2,042 to 4,110 s each on 4 vCPUs (AMD EPYC, Intel Xeon).", "r²SCAN relaxation, 128 runs (152 atoms): 95 to 919 s each on 16 vCPUs (AMD EPYC, Intel Xeon).", "HSE06 single point, 4 runs (152 atoms): 384 to 696 s each on 16 vCPUs (AMD EPYC, Intel Xeon)."]}